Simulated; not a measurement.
{"formula": "HoTmGeBr2", "space_group": "P3m1", "property": "relaxed structure and formation energy", "method": {"name": "r²SCAN+rVV10", "program": "our DFT code", "known_error": "On layered crystals in our tests, it missed measured formation enthalpies by 0.08 eV per atom and volumes by 1.9% on average. Its competing phases and elements may have used any of our builds. Put on one zero, their energies agreed within 0.13 meV per atom in nine of ten, but about one magnetic run in fifty ended in another state."}, "notes": ["The hull is built from a list of measured and predicted phases of these elements, in the same method. Most of those were relaxed by a learned potential and then loosely by DFT, which in a few left the potential's cell as it was.", "A label such as Br1 counts that element's sites, in the structure's order.", "Our list of phases has no other structure of this formula, so none was compared.", "Ho and Tm are calculated as trivalent, with their 4f electrons held in the core, so those moments and levels are left out. Their PAW files are pslibrary's, regenerated with an added f projector that was set by agreement with VASP."], "caution": "Some of these results are doubtful; see the notes after them.", "values": {"formation_energy_eV_per_atom": -1.671, "energy_above_hull_meV_per_atom": 0, "band_gap_eV": 0.24, "gap_is_direct": false, "least_direct_gap_eV": 0.69, "density_g_per_cm3": 6.76, "volume_Å3_per_atom": 27.81, "magnetic_order_without_4f_moments": "none", "dimensions_of_bonding": 2, "is_polar": true, "nearest_neighbours_Å": {"Tm–Ge": 2.81, "Ho–Ge": 2.82, "Tm–Br": 2.91, "Ho–Br": 2.93}, "neighbours": {"Ho": "3 Ge at 2.82 Å and 3 Br at 2.93 Å", "Tm": "3 Ge at 2.81 Å and 3 Br at 2.91 Å", "Ge": "3 Tm at 2.81 Å and 3 Ho at 2.82 Å", "Br1": "3 Tm at 2.91 Å", "Br2": "3 Ho at 2.93 Å"}, "shortest_distances_of_other_pairs_Å": {"Ho–Tm": 3.9}, "lowest_mixture_of_other_formulas": [{"formula": "Ho2GeBr2", "space_group": "P-3m1", "share_of_atoms": 0.5, "formation_energy_eV_per_atom": -1.682, "structure_is_by_analogy": true}, {"formula": "Tm2GeBr2", "space_group": "P-3m1", "share_of_atoms": 0.5, "formation_energy_eV_per_atom": -1.66, "structure_is_by_analogy": true}], "energy_above_that_mixture_meV_per_atom": 0}, "structure": {"cell": {"a": 4.062, "c": 9.731}, "sites": [["Ho", "1a", 0, 0, 0], ["Tm", "1b", "1/3", "2/3", 0.3206], ["Ge", "1c", "2/3", "1/3", 0.1618], ["Br", "1a", 0, 0, 0.4976], ["Br", "1b", "1/3", "2/3", 0.82]], "relaxed_in": "r²SCAN+rVV10", "before_relaxation": {"source": "a calculated one from the Open Quantum Materials Database", "space_group": "P3m1", "cell": {"a": 4.094, "c": 10.082}, "sites": [["Ho", "1a", 0, 0, 0], ["Tm", "1b", "1/3", "2/3", 0.3117], ["Ge", "1c", "2/3", "1/3", 0.1573], ["Br", "1a", 0, 0, 0.4844], ["Br", "1b", "1/3", "2/3", 0.8247]]}}, "notes_on_the_results": {"notes": ["DFT reaches this structure both by itself and after a learned potential has taken the relaxation's first steps. No distortion of lower symmetry was looked for, except any that an order of spins or orbitals brings, so the crystal may be unstable against one.", "With a gap as narrow as this crystal's, r²SCAN+rVV10 can put the wrong valley lowest, as it does in Ge.", "Through its 3 Br, Ho shares corners with 6 Ho (Ho–Br–Ho 88°). Through its 3 Br, Tm shares corners with 6 Tm (Tm–Br–Tm 89°). That count leaves out Ge.", "The strongest bonds, judged by their lengths, form layers, and the shortest contact between those is Br–Br at 3.92 Å.", "The formation energy is relative to hcp Ho (taken without spin, though weak 5d moments would lower that metal by about 20 meV per atom in r²SCAN with 4f frozen), hcp Tm (taken without spin, though weak 5d moments would lower that metal by about 25 meV per atom in r²SCAN with 4f frozen), diamond Ge and solid Br₂.", "Holding 4f in the core leaves false steps in formation energy from one lanthanide to the next. The energy above the hull mostly cancels these steps. A frozen 4f shell overstates the lanthanides' contraction. In our r²SCAN tests against measured cells, insulators' volumes were typically 2% too large with Pr or Nd and 1 to 2% too small with Dy to Tm, against 0.5% too large with Y, La or Lu. Tm's empty 4f level may really lie below the conduction band, and narrow the gap. Tm is really divalent in salts such as its diiodide, but is held trivalent here. So this crystal may really lie above a mixture that holds Tm²⁺.", "No moments survive from a start with parallel spins.", "The band gap is indirect, from Γ to M. The least direct gap lies at M.", "In r²SCAN+rVV10, a gap as narrow as this crystal's is often half the real one, or less."]}, "run_times": {"relaxation_and_ground_state": ["The learned potential PET-OMat, first guess at the structure, which DFT may not use (5 atoms): 9 s on 4 vCPUs (Intel Xeon).", "Our DFT code, r²SCAN+rVV10 single point, 6 runs (5 atoms): from 5 s (72 k-points, light settings) to 21 s (400 k-points) on 4 vCPUs (Intel Xeon), summing to 88 s.", "Our DFT code, r²SCAN+rVV10 relaxation, 5 runs (5 atoms): from 11 s (72 k-points, 5 steps) to 23 s (243 k-points, 5 steps) on 4 vCPUs (Intel Xeon), summing to 93 s.", "Our DFT code, r²SCAN+rVV10 single point with band energies, 2 runs (5 atoms, 243 k-points): 11 s (bands at 26 k-points) and 16 s (bands at 111 k-points) on 4 vCPUs (Intel Xeon).", "Together these used 14 vCPU-minutes."]}}